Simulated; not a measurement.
{"formula": "Sn2OF5", "space_group": "C2/m", "property": "elastic stiffness", "method": {"name": "r²SCAN, from the stresses under strains of about 1% with the atoms relaxed, at 0 K", "program": "dft", "known_error": "In our tests of r²SCAN on semiconductors and insulators without moments, the bulk modulus was typically 6% from the measured one (167 crystals), and the shear modulus 4%, mostly too high (57)."}, "notes": ["The constants are the independent ones, in Voigt's notation, with x along a and y in the plane of a and b.", "The first three moduli are a polycrystal's, as Hill's means of Reuss's and Voigt's bounds, and they give the sound speeds and the Debye temperature. The hydrostatic bulk modulus is a single crystal's, in the limit of zero pressure. The minimum conductivity is Cahill's estimate of what vibrations alone would carry in the same solid fully disordered, at high temperature, and isn't the crystal's.", "An elastically stable crystal can still have unstable vibrations.", "The values leave out spin–orbit coupling.", "The remaining notes are on the crystal's structure and ground state.", "The gap of a halide in r²SCAN is typically 25 to 35% too narrow, by our tests."], "caution": "Some of these results are doubtful; see the notes after them.", "values": {"bulk_modulus_GPa": 57.0, "shear_modulus_GPa": 26.1, "young_modulus_GPa": 68.0, "poisson_ratio": 0.3, "elastically_stable": true, "elastic_constants_GPa": {"C11": 124, "C12": 19.1, "C13": 29.6, "C22": 170, "C23": 32.0, "C33": 80.0, "C44": 23.9, "C55": 28.2, "C66": 9.9, "C15": 25.4, "C25": -4.7, "C35": -3.2, "C46": 2.2}, "density_g_per_cm3": 5.05, "hydrostatic_bulk_modulus_GPa": 54.4, "bulk_modulus_bounds_GPa": [54.4, 59.5], "shear_modulus_bounds_GPa": [20.3, 32.0], "universal_anisotropy_index": 3.0, "bulk_over_shear_modulus": 2.18, "young_moduli_along_x_y_z_GPa": [87.4, 156, 65.7], "linear_compressibilities_along_x_y_z_per_TPa": [6.31, 3.43, 8.63], "longitudinal_sound_speed_km_per_s": 4.26, "transverse_sound_speed_km_per_s": 2.27, "mean_sound_speed_km_per_s": 2.54, "debye_temperature_K": 312, "minimum_lattice_thermal_conductivity_W_per_m_K": 0.83}, "structure": {"cell": {"a": 9.185, "b": 6.685, "c": 8.33, "beta": 116.46}, "sites": [["Sn", "2a", 0, 0, 0], ["Sn", "2c", 0, 0, 0.5], ["Sn", "4i", 0.4718, 0, 0.1759], ["O", "4g", 0, 0.3053, 0], ["F", "4i", 0.1038, 0, 0.2609], ["F", "4i", 0.2225, 0, -0.0014], ["F", "4i", 0.2995, 0, 0.6473], ["F", "8j", 0.087, 0.2908, 0.7001]], "relaxed_in": "r²SCAN", "starting_structure": "a measured one from the Crystallography Open Database"}, "ground_state": {"method": "r²SCAN", "program": "dft", "energy_above_hull_meV_per_atom": 0, "magnetic_order": "none"}, "notes_on_the_results": {"notes": ["The crystal is so anisotropic that its polycrystal's shear modulus, and what follows from that, is only a rough guide."]}, "run_times": {"this_property": ["r²SCAN relaxation in a fixed cell for the elastic constants, 9 runs (16 atoms, 98 k-points): from 7 s (1 step) to 20 s (6 steps) on 16 vCPUs (AMD EPYC), summing to 2.2 min."]}}